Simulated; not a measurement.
{"formula": "C10H21ClCuN3Si", "space_group": "P-1", "property": "orbital make-up of the electronic states", "method": {"name": "r²SCAN+rVV10, with Löwdin's projections of the states", "program": "our DFT code", "known_error": "In our tests on 61 crystals, our DFT code and VASP agreed within 0.05 eV on a centre and 1 point on a share nine times in ten, but another choice of orbitals often changes a share by 10 to 60% of itself, and typically moves a centre by 0.1 eV, or by 0.3 for an early metal's d and 0.7 for a metal's p."}, "notes": ["Our DFT code projects the states on free atoms' orbitals, made orthogonal by Löwdin's method, and our own script averages over energy, so counts and shares are approximate.", "A shell's centre is the mean energy of the middle 80% of its filled states, over all its element's atoms, and its marks are the means around their 10% and 90% points. Its count includes its share of the bonds, so a formally empty shell has one too.", "What a shell has below the lowest energy that is counted, as in the 2s bands of N, O and F, is left out, so its count can be short.", "Energies are from the valence-band top, and states are counted down to −12 eV. A shell may have gaps between its marks, so its centre is a mean and needn't be a level. Weight in a distant band can pull a mark far out, and the centre too.", "The shares of the highest filled and the lowest empty state are means over any states that are degenerate with them. Those within 0.3 eV can differ, since a flatter band nearby can outweigh that state.", "The remaining notes are on the crystal's structure and ground state.", "r²SCAN binds monovalent Cu in halides too weakly against divalent Cu and the metal, by 0.3 to 0.5 eV for each Cu atom in our tests against measurement. So it makes the real CuCl, CuBr and CuI unstable, and halides with less Cu too stable.", "r²SCAN+rVV10 puts Cu's and Ag's filled d levels too high, so such a compound's gap is typically 0.6 to 1.1 eV too narrow, and can close."], "caution": "Some of these results are doubtful; see the notes after them.", "values": {"filled_shells": {"N 2p": {"electrons_per_atom": 3.4, "centre_eV": -4.75, "lower_mark_eV": -8.8, "upper_mark_eV": -0.9}, "H 1s": {"electrons_per_atom": 0.6, "centre_eV": -5.43, "lower_mark_eV": -8.5, "upper_mark_eV": -3.2}, "Cu 3d": {"electrons_per_atom": 9.7, "centre_eV": -0.8, "lower_mark_eV": -2.6, "upper_mark_eV": -0.2}, "Si 3p": {"electrons_per_atom": 1.4, "centre_eV": -4.0, "lower_mark_eV": -7.2, "upper_mark_eV": -2.7}, "C 2p": {"electrons_per_atom": 3.0, "centre_eV": -5.45, "lower_mark_eV": -8.3, "upper_mark_eV": -3.1}, "Cl 3p": {"electrons_per_atom": 5.6, "centre_eV": -2.87, "lower_mark_eV": -4.3, "upper_mark_eV": -1.2}}, "shares_within_0.3_eV_of_the_valence_band_top_percent": {"Cu 3d": 53, "N 2p": 29, "Cl 3p": 8, "C 2p": 4, "H 1s": 3, "the rest": 2}, "shares_within_0.3_eV_of_the_conduction_band_bottom_percent": {"C 2p": 20, "H 1s": 19, "N 2p": 11, "Cu 3d": 4, "Cl 3p": 3, "Si 3p": 1, "the rest": 43}, "shares_of_the_highest_filled_state_percent": {"Cu 3d": 50, "N 2p": 30, "Cl 3p": 11, "C 2p": 4, "H 1s": 3, "the rest": 2}, "shares_of_the_lowest_empty_state_percent": {"C 2p": 23, "H 1s": 20, "N 2p": 12, "Cu 3d": 3, "Cl 3p": 3, "Si 3p": 1, "the rest": 38}}, "structure": {"cell": {"a": 7.592, "b": 9.474, "c": 10.372, "alpha": 110.89, "beta": 96.8, "gamma": 106.54}, "sites": [["N", "2i", 0.0431, 0.3077, 0.1387], ["N", "2i", 0.1601, 0.543, 0.8423], ["N", "2i", 0.1587, 0.5852, 0.278], ["H", "2i", 0.0291, 0.1908, 0.4009], ["H", "2i", 0.0233, 0.8934, 0.0502], ["H", "2i", 0.1015, 0.4032, 0.4924], ["H", "2i", 0.138, 0.9406, 0.3327], ["H", "2i", 0.1521, 0.9251, 0.925], ["H", "2i", 0.182, 0.2895, 0.5739], ["H", "2i", 0.1884, 0.1954, 0.2295], ["H", "2i", 0.2084, 0.7466, 0.1117], ["H", "2i", 0.2668, 0.2356, 0.0883], ["H", "2i", 0.2708, 0.0383, 0.5125], ["H", "2i", 0.2853, 0.655, 0.6128], ["H", "2i", 0.3495, 0.5585, 0.1472], ["H", "2i", 0.3756, 0.9507, 0.3755], ["H", "2i", 0.3697, 0.7552, 0.8575], ["H", "2i", 0.3617, 0.8673, 0.6774], ["H", "2i", 0.3743, 0.9186, 0.1081], ["H", "2i", 0.3671, 0.4643, 0.3997], ["H", "2i", 0.4354, 0.6677, 0.9707], ["H", "2i", 0.4542, 0.6954, 0.3251], ["H", "2i", 0.48, 0.7612, 0.5644], ["H", "2i", 0.5134, 0.4352, 0.2798], ["Cu", "2i", 0.1967, 0.3525, 0.8246], ["Si", "2i", 0.1641, 0.7458, 0.4358], ["C", "2i", 0.0089, 0.4474, 0.1909], ["C", "2i", 0.0612, 0.2898, 0.5057], ["C", "2i", 0.0977, 0.8404, 0.9728], ["C", "2i", 0.2203, 0.2863, 0.1851], ["C", "2i", 0.2442, 0.9366, 0.4108], ["C", "2i", 0.257, 0.8059, 0.0425], ["C", "2i", 0.3187, 0.6951, 0.926], ["C", "2i", 0.3448, 0.5788, 0.2576], ["C", "2i", 0.3411, 0.7568, 0.5846], ["C", "2i", 0.3745, 0.4424, 0.2901], ["Cl", "2i", 0.2514, 0.1419, 0.8016]], "relaxed_in": "r²SCAN+rVV10", "starting_structure": "a measured one from the Crystallography Open Database"}, "ground_state": {"method": "r²SCAN+rVV10", "program": "our DFT code", "energy_above_hull_meV_per_atom": 157, "magnetic_order": "none"}, "notes_on_the_results": {"notes": ["The rest of the states lies in shells that aren't named, such as most elements' outer s, or in no orbital, as between the atoms. At the conduction-band bottom it is so large that the named shells are a poor description. Most metals' empty p shells aren't projected on, so their neighbours' counts and shares take in part of that weight.", "The remaining notes are on the crystal's structure and ground state.", "Its volume ends 7% smaller than in the measured structure from which it began. The calculation leaves out thermal and zero-point expansion."]}, "run_times": {"this_property": ["Our DFT code, r²SCAN+rVV10 single point with density of states (74 atoms, 36 k-points, 336-point k-mesh for the density of states): 2.6 min on 16 vCPUs (AMD EPYC)."]}}